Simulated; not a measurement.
{"material": "amorphous Y₂O₃", "defect": "Ge in place of Y", "method": "These results are calculated by density functional theory, in the hybrid HSE06 unless a key names another functional. The film is modelled by 6 periodic cells, with no surface, which were chosen from 12 for a low energy and a wide gap. First the learned potential PET-MAD-S 1.6 quenched them from the melt at about 600 K/ps, with springs to keep hot anions from pairing. r²SCAN then aged each by keeping whichever of over 100 local disturbances lowered it, and r²SCAN+rVV10 relaxed it to zero stress. Plain r²SCAN then relaxed its atoms once more. Each site is a random Y atom of a cell. The film only relaxes about the defect, and isn't melted or annealed with it, so an impurity that was there during growth may be bonded otherwise. Our plane-wave PAW DFT code relaxed each charge at fixed volume and spin, first in r²SCAN (500 eV) from distorted starts and from the neighbouring charges' structures, and then in HSE06 (450 eV) from the best of those, at the k-point (¼, ¼, ¼), with Γ too for the band edges. Spin–orbit coupling and zero-point motion are left out. Charged cells have Kumagai and Oba's correction, and vertical levels that of Gake et al., both in our own code, with the film's dielectric constants from perturbation theory in r²SCAN, at Γ in one to three of its cells.", "known_error": "In our tests, mostly on vacancies, H and main-group guests in oxides and nitrides, a site's thermodynamic level in HSE06 moved by 0.05 eV in VASP at the same structures (root mean square), by 0.2 in a cell four times as large, and by 0.2 with 60% more starts, which moved a mean of six sites by 0.1. Most hardly moved, and a few by 1 eV or more. Those starts moved HSE06's vertical levels by 0.4 eV, and formation energies in both HSE06 and r²SCAN by 0.2, apart from two sites in Si₃N₄. Where we compared them, HSE06's gaps of such cells lay from about 1.5 eV under measured ones (SiO₂ and AlN) to about 1 over (Nb₂O₅), so whether a level near an edge is in a real film's gap isn't settled.", "check_against_measurements": "In HSE06, eleven vertical levels in amorphous oxides were 0.9 eV from measured absorption, photoemission and detrapping energies (root mean square), which misses our bar of 0.6, though an absorption also has the attraction that these leave out. The error in a change was 1.2 eV, against 2.1 for predicting none. HSE06's thermodynamic levels in two silicate glasses failed against redox potentials in melts: under 80% of pairs were in order, and changes were worse than predicting none. A melt compensates each charge and these cells don't, and the errors follow the defect's charge, by about 1 eV for each unit.", "definitions": "A level is the Fermi level at which two relaxed charges are equal in energy, whatever barrier lies between them. A vertical level keeps the atoms of its first charge, and has no attraction between electron and hole. Each method's edges are its own highest filled and lowest empty levels of the same cell with nothing added. They can be tail states, and they and the film's own traps can lie on the miscoordinated atoms that a fast quench leaves. U is the level at which a charge gains an electron less that at which it loses one. It is given only at sites where every carrier is on or beside the defect, and the spin on the Ge changes in both steps with no bond between anions made or broken, so its mean needn't be the difference of the mean levels. A carrier counts as spread if under about half of it lies in a sphere of 15 atoms' volume. So small a cell can't hold a shallow, hydrogen-like state. A state with no unpaired electron is spin-restricted. Each method has its own state of each charge, which is the lowest that it found, except that one with a spread carrier has to be 0.7 eV lower to count, and one with a carrier trapped elsewhere 0.5 eV. Charges that weren't tried can be lower, as the film itself can trap further carriers. A bond is any contact within 0.45 Å of the covalent radii's sum that no third atom bridges at over 80°. Formation energies have the Fermi level at the method's own valence edge, and exchange atoms with Ge and hcp Y. They leave out what the glass itself gained, where undoing the defect shows a gain. If the Ge held all the change, its formal valence would be the charge plus 3. An atom's spin or share is that in its Voronoi cell.", "charges_tried": ["+1", "0", "−1"], "site": "3 of 6", "place_angstrom": [0.86, 6.01, 7.26], "bonds_of_the_Y_that_was_there_in_r2scan": "O at 2.17, O at 2.22, O at 2.24, O at 2.28, O at 2.36, O at 2.38 Å", "the_host_cells_atoms_by_number_of_bonds_in_r2scan": {"O": {"3": 8, "4": 50, "5": 5}, "Y": {"5": 8, "6": 29, "7": 5}}, "structure_before_relaxing_made_from_the_r2scan_host": {"lattice_angstrom": [[11.461, 0.265, 0.094], [0.265, 11.883, 0.125], [0.094, 0.125, 11.383]], "positions_angstrom": {"O1": [6.71, 1.31, 3.44], "O2": [4.58, 6.41, 10.09], "O3": [4.72, 5.18, 1.33], "O4": [3.62, 2.58, 8.12], "O5": [1.41, 2.02, 0.9], "O6": [9.84, 6.15, 3.15], "O7": [6.94, 0.76, 10.71], "O8": [3.59, 11.79, 5.67], "O9": [6.37, 10.37, 5.08], "O10": [2.15, 11.18, 8.25], "O11": [0.48, 10.54, 5.51], "O12": [2.15, 4.86, 11.24], "O13": [4.15, 1.92, 2.2], "O14": [1.6, 4.61, 2.91], "O15": [4.21, 11.12, 2.87], "O16": [2.88, 2.6, 5.21], "O17": [5.67, 2.54, 5.7], "O18": [8.7, 9.06, 3.64], "O19": [7.42, 6.36, 9.62], "O20": [11.04, 9.71, 8.73], "O21": [11.28, 8.02, 6.42], "O22": [7.31, 3.06, 0.83], "O23": [10.63, 5.05, 0.71], "O24": [3.86, 7.91, 2.62], "O25": [1.41, 9.98, 10.68], "O26": [9.98, 2.4, 0.68], "O27": [8.78, 3.75, 6.61], "O28": [8.49, 0.6, 5.7], "O29": [8.32, 6.71, 6.5], "O30": [1.1, 4.23, 8.65], "O31": [-0.27, 1.74, 9.38], "O32": [0.36, 8.18, 3.08], "O33": [2.91, 9.12, 5.62], "O34": [4.68, 5.31, 4.42], "O35": [1.42, 7.47, 0.61], "O36": [7.16, 11.08, 1.8], "O37": [1.02, 0.93, 3.74], "O38": [6.87, 3.22, 9.31], "O39": [7.2, 8.75, 0.53], "O40": [5.21, 5.1, 7.82], "O41": [10.17, 2.69, 3.69], "O42": [10.24, 11.42, 3.48], "O43": [10.7, 6.84, 9.01], "O44": [4.76, 9.11, 8.6], "O45": [5.89, 11.78, 7.91], "O46": [9.0, 0.25, 9.08], "O47": [8.81, 9.64, 6.3], "O48": [10.35, 11.24, 0.39], "O49": [10.15, 7.96, 0.41], "O50": [6.57, 7.58, 3.22], "O51": [7.8, 4.4, 3.88], "O52": [0.31, 1.78, 6.39], "O53": [4.58, 9.03, 11.45], "O54": [4.51, 3.21, 10.85], "O55": [9.44, 4.22, 9.52], "O56": [1.48, 11.01, 1.97], "O57": [2.05, 7.65, 8.48], "O58": [11.37, 4.82, 5.98], "O59": [4.24, 12.1, 10.81], "O60": [2.87, 5.96, 6.44], "O61": [7.75, 5.72, 1.06], "O62": [5.25, 7.91, 6.1], "O63": [7.92, 9.5, 9.15], "Y64": [11.04, 1.03, 2.0], "Y65": [9.46, 8.31, 7.87], "Y66": [5.46, 9.4, 2.04], "Y67": [8.03, 11.24, 3.84], "Y68": [7.23, 8.31, 5.23], "Y69": [8.01, 11.31, 7.62], "Y70": [7.66, 2.53, 5.04], "Y71": [4.81, 10.2, 6.58], "Y72": [10.77, 3.45, 7.81], "Y73": [10.59, 9.27, 4.7], "Y74": [9.08, 3.98, 2.0], "Y75": [9.42, 5.37, 5.15], "Y76": [1.3, 9.39, 7.14], "Y77": [3.5, 6.97, 0.63], "Y78": [10.61, 0.78, 5.13], "Y79": [6.14, 5.49, 2.93], "Y80": [0.55, 7.94, 10.06], "Y81": [7.42, 4.87, 7.98], "Y82": [0.34, 3.37, 10.84], "Y83": [11.73, 9.68, 1.36], "Y84": [3.05, 3.69, 1.46], "Y85": [4.22, 4.07, 6.13], "Y86": [2.85, 0.4, 1.17], "Y87": [11.43, 11.69, 9.73], "Y88": [4.18, 7.09, 7.9], "Y89": [8.35, 10.78, 11.15], "Y90": [3.31, 4.37, 9.44], "Y91": [8.53, 7.68, 1.98], "Y92": [6.23, 4.71, 11.03], "Y93": [2.33, 1.22, 7.0], "Y94": [0.31, 6.13, 2.0], "Y95": [6.3, 8.26, 10.08], "Y96": [3.45, 10.3, 9.93], "Y97": [6.14, 1.29, 1.32], "Y98": [5.28, 1.55, 9.31], "Y99": [0.92, 3.1, 4.39], "Y100": [3.65, 7.23, 4.65], "Y101": [4.55, 1.22, 4.29], "Y102": [9.39, 6.13, 10.63], "Y103": [8.68, 2.21, 10.31], "Y104": [2.3, 10.75, 4.1], "Ge105": [0.86, 6.01, 7.26]}}, "gap_in_hse06_ev": 5.29, "gap_in_r2scan_ev": 4.3, "levels": [{"charges": "+1/0", "above_valence_edge_in_hse06_ev": 3.75, "below_conduction_edge_in_hse06_ev": 1.55, "above_valence_edge_in_r2scan_ev": 2.91}, {"charges": "0/−1", "above_valence_edge_in_hse06_ev": 2.68, "below_conduction_edge_in_hse06_ev": 2.61, "above_valence_edge_in_r2scan_ev": 1.87}, {"charges": "+1/−1", "above_valence_edge_in_hse06_ev": 3.21, "below_conduction_edge_in_hse06_ev": 2.08, "above_valence_edge_in_r2scan_ev": 2.39}], "vertical_levels": [{"from_charge": "0", "to_charge": "+1", "above_valence_edge_in_hse06_ev": 1.04, "below_conduction_edge_in_hse06_ev": 4.26}, {"from_charge": "0", "to_charge": "−1", "above_valence_edge_in_hse06_ev": 4.14, "below_conduction_edge_in_hse06_ev": 1.15}, {"from_charge": "−1", "to_charge": "0", "above_valence_edge_in_hse06_ev": 1.28, "below_conduction_edge_in_hse06_ev": 4.01}], "u_by_charge_in_hse06_ev": {"0": -1.06}, "gained_by_the_glass_itself_in_r2scan_ev": 0.13, "states_in_hse06": [{"charge": "+1", "unpaired_electrons": 0, "lowest_of_the_charges_tried_at_fermi_levels": "below 3.21 eV", "formation_energy_in_r2scan_ev": 3.12, "correction_included_in_hse06_ev": -0.02, "bonds_of_the_added_Ge": "O at 1.76, O at 1.76, O at 1.77, O at 1.78 Å", "unpaired_electrons_tried_in_either_method": [0], "starts": {"HSE06": 1, "r²SCAN": 12}, "largest_force_ev_per_angstrom": 0.019, "relaxed_positions_of_atoms_that_moved_over_0.15_angstrom": {"O1": [6.65, 1.18, 3.59], "O6": [10.07, 6.79, 3.53], "O9": [6.68, 10.41, 5.56], "O11": [0.37, 10.36, 5.32], "O12": [2.02, 4.63, 11.11], "O15": [4.18, 10.96, 2.81], "O17": [5.72, 2.74, 5.62], "O18": [9.84, 9.6, 2.89], "O21": [11.61, 7.67, 6.61], "O23": [10.56, 5.01, 0.9], "O24": [4.41, 7.65, 2.55], "O28": [8.51, 0.64, 5.93], "O30": [1.17, 4.85, 8.25], "O31": [0.1, 1.82, 9.25], "O32": [1.21, 7.97, 3.31], "O34": [4.6, 5.57, 4.43], "O37": [0.82, 0.93, 3.78], "O39": [7.33, 8.8, 0.42], "O40": [5.12, 5.2, 7.71], "O41": [10.19, 3.54, 3.85], "O42": [9.75, 12.57, 3.55], "O43": [10.53, 6.95, 9.16], "O44": [4.92, 9.13, 8.56], "O47": [9.12, 9.33, 5.91], "O49": [10.33, 7.88, 0.46], "O50": [6.99, 8.01, 3.33], "O51": [7.66, 4.56, 3.86], "O55": [9.66, 4.14, 9.68], "O57": [2.3, 8.1, 8.62], "O58": [11.51, 5.0, 5.94], "O59": [4.1, 12.02, 10.73], "O60": [2.65, 6.11, 6.3], "O61": [7.78, 5.82, 1.18], "O62": [5.13, 8.0, 6.04], "O63": [7.96, 9.44, 8.96], "Y64": [10.99, 0.91, 1.93], "Y66": [5.59, 9.43, 1.94], "Y67": [8.19, 11.17, 3.92], "Y68": [7.17, 8.23, 5.46], "Y72": [10.82, 3.6, 7.83], "Y73": [10.85, 8.7, 4.58], "Y78": [10.62, 0.68, 5.28], "Y79": [6.04, 5.9, 2.93], "Y82": [0.23, 3.26, 10.98], "Y84": [3.09, 3.59, 1.34], "Y85": [4.21, 4.2, 6.01], "Y91": [8.72, 7.88, 1.97], "Y96": [3.39, 10.15, 9.85], "Y97": [6.2, 1.23, 1.45], "Y100": [3.31, 7.37, 4.42], "Ge105": [0.99, 5.87, 6.83]}}, {"charge": "0", "unpaired_electrons": 1, "carriers": "on or beside the defect", "formation_energy_in_r2scan_ev": 6.03, "bonds_of_the_added_Ge": "O at 1.74, O at 1.80, O at 1.84 Å", "atoms_with_most_spin": [{"atom": "Ge105", "spin": 0.48}, {"atom": "O58", "spin": 0.12, "from_the_added_atom_angstrom": 1.8, "bonds": "Ge at 1.80, Y at 2.32, Y at 2.49, Y at 2.65 Å"}, {"atom": "O21", "spin": 0.1, "from_the_added_atom_angstrom": 1.8, "bonds": "Ge at 1.84, Y at 2.35, Y at 2.45, Y at 2.56 Å"}], "unpaired_electrons_tried_in_either_method": [1], "starts": {"HSE06": 1, "r²SCAN": 21}, "largest_force_ev_per_angstrom": 0.009, "relaxed_positions_of_atoms_that_moved_over_0.15_angstrom": {"O1": [6.31, 1.01, 3.96], "O2": [4.96, 6.55, 10.23], "O3": [4.61, 5.29, 1.5], "O5": [1.45, 1.81, 0.76], "O6": [9.9, 5.77, 3.19], "O8": [3.65, 11.9, 5.76], "O9": [5.98, 9.89, 4.39], "O10": [1.91, 11.19, 8.11], "O11": [0.47, 10.48, 5.25], "O12": [2.14, 4.61, 10.72], "O13": [4.53, 2.75, 2.58], "O14": [1.52, 4.43, 2.67], "O15": [4.27, 11.69, 2.35], "O16": [2.57, 2.79, 5.47], "O17": [5.31, 3.22, 5.31], "O18": [8.62, 8.86, 3.82], "O19": [7.89, 6.98, 9.4], "O20": [10.63, 10.36, 8.19], "O21": [11.09, 7.98, 6.25], "O22": [7.3, 2.98, 1.11], "O23": [10.8, 4.97, 0.63], "O24": [3.98, 8.26, 2.63], "O25": [1.65, 10.6, 10.81], "O26": [10.02, 2.26, 0.54], "O27": [8.42, 3.74, 6.78], "O28": [8.6, 0.49, 5.71], "O30": [2.72, 5.6, 8.13], "O31": [0.58, 1.91, 8.96], "O32": [0.6, 8.11, 2.91], "O33": [2.85, 9.31, 5.59], "O34": [4.35, 5.61, 4.57], "O35": [1.62, 7.3, 0.29], "O36": [7.22, 11.23, 2.02], "O37": [1.16, 0.97, 3.71], "O38": [6.76, 3.64, 9.62], "O39": [7.11, 8.73, 0.88], "O40": [5.32, 5.28, 7.69], "O41": [10.39, 2.49, 3.42], "O42": [10.08, 11.33, 3.4], "O43": [10.85, 7.27, 9.23], "O44": [5.11, 9.28, 8.44], "O45": [6.67, 12.73, 7.64], "O46": [9.39, 1.24, 8.8], "O47": [8.04, 9.65, 6.59], "O48": [10.43, 11.13, 0.24], "O49": [10.13, 7.8, 0.91], "O50": [7.19, 6.39, 3.88], "O51": [7.81, 3.7, 3.97], "O52": [0.12, 1.83, 6.23], "O53": [4.58, 9.28, 11.38], "O54": [4.63, 2.99, 11.13], "O55": [9.74, 4.21, 9.58], "O56": [1.4, 10.8, 2.03], "O57": [2.37, 8.29, 8.61], "O58": [10.99, 4.89, 5.98], "O59": [4.16, 12.03, 10.23], "O60": [1.89, 6.04, 5.47], "O61": [7.94, 5.6, 0.88], "O62": [5.0, 7.88, 6.06], "O63": [8.07, 9.89, 9.57], "Y64": [11.06, 0.87, 1.92], "Y65": [9.28, 8.34, 8.02], "Y66": [5.45, 9.79, 2.14], "Y67": [7.9, 11.11, 4.14], "Y68": [7.08, 8.04, 5.31], "Y69": [8.42, 11.45, 7.87], "Y70": [7.17, 2.21, 5.68], "Y71": [4.83, 10.12, 6.28], "Y72": [10.32, 3.06, 7.77], "Y73": [10.7, 9.25, 4.31], "Y74": [9.17, 3.82, 2.08], "Y75": [8.89, 5.24, 5.06], "Y76": [1.09, 9.44, 7.09], "Y77": [3.75, 7.21, 0.75], "Y78": [10.6, 0.74, 4.96], "Y79": [5.77, 4.58, 3.49], "Y80": [1.41, 6.58, 9.62], "Y81": [7.41, 5.18, 8.13], "Y82": [0.34, 3.19, 10.78], "Y83": [11.87, 9.46, 0.95], "Y84": [3.01, 3.6, 1.29], "Y85": [3.73, 4.45, 6.24], "Y86": [2.59, 0.0, 0.55], "Y87": [11.53, 11.87, 9.57], "Y88": [4.3, 7.22, 8.0], "Y89": [8.41, 10.77, 11.6], "Y90": [3.94, 4.32, 9.41], "Y91": [8.36, 7.35, 2.21], "Y92": [6.26, 4.74, 11.5], "Y93": [2.11, 1.38, 7.22], "Y95": [6.44, 8.52, 10.19], "Y96": [3.37, 10.12, 9.58], "Y97": [5.97, 1.31, 1.63], "Y99": [0.77, 3.16, 4.31], "Y100": [3.35, 7.44, 4.51], "Y101": [4.18, 1.61, 4.37], "Y102": [9.6, 6.28, 10.73], "Y103": [8.45, 2.41, 10.48], "Y104": [2.32, 10.91, 4.04], "Ge105": [0.44, 6.08, 6.44]}}, {"charge": "−1", "unpaired_electrons": 0, "carriers": "on or beside the defect", "lowest_of_the_charges_tried_at_fermi_levels": "above 3.21 eV", "formation_energy_in_r2scan_ev": 7.9, "correction_included_in_hse06_ev": 0.21, "bonds_of_the_added_Ge": "O at 1.79, O at 1.89, O at 2.03, Y at 3.12 Å", "unpaired_electrons_tried_in_either_method": [0, 2], "starts": {"HSE06": 1, "r²SCAN": 30}, "largest_force_ev_per_angstrom": 0.026, "relaxed_positions_of_atoms_that_moved_over_0.15_angstrom": {"O1": [6.3, 1.0, 3.98], "O2": [5.01, 6.55, 10.26], "O3": [4.6, 5.28, 1.51], "O5": [1.45, 1.8, 0.76], "O6": [9.88, 5.78, 3.17], "O7": [7.02, 0.77, 10.84], "O9": [5.97, 9.87, 4.4], "O10": [1.9, 11.18, 8.11], "O11": [0.46, 10.46, 5.24], "O12": [2.17, 4.59, 10.72], "O13": [4.52, 2.75, 2.61], "O14": [1.51, 4.42, 2.67], "O15": [4.25, 11.67, 2.35], "O16": [2.57, 2.79, 5.49], "O17": [5.3, 3.22, 5.33], "O18": [8.62, 8.85, 3.86], "O19": [7.9, 7.01, 9.4], "O20": [10.61, 10.41, 8.17], "O21": [11.06, 8.01, 6.29], "O22": [7.3, 2.99, 1.12], "O23": [10.81, 4.99, 0.6], "O24": [3.96, 8.23, 2.64], "O25": [1.64, 10.6, 10.8], "O26": [10.02, 2.27, 0.53], "O27": [8.42, 3.73, 6.79], "O28": [8.58, 0.48, 5.71], "O30": [2.84, 5.59, 8.18], "O31": [0.58, 1.93, 8.97], "O32": [0.68, 8.08, 2.95], "O33": [2.82, 9.3, 5.58], "O34": [4.31, 5.6, 4.57], "O35": [1.61, 7.28, 0.27], "O36": [7.2, 11.23, 2.03], "O38": [6.72, 3.65, 9.64], "O39": [7.1, 8.74, 0.89], "O40": [5.38, 5.27, 7.68], "O41": [10.38, 2.48, 3.41], "O42": [10.07, 11.32, 3.39], "O43": [10.82, 7.51, 9.42], "O44": [5.11, 9.29, 8.44], "O45": [6.68, 12.76, 7.66], "O46": [9.4, 1.27, 8.8], "O47": [7.99, 9.65, 6.63], "O48": [10.43, 11.14, 0.24], "O49": [10.13, 7.84, 1.01], "O50": [7.16, 6.39, 3.89], "O51": [7.81, 3.7, 3.98], "O52": [0.12, 1.78, 6.25], "O53": [4.56, 9.27, 11.38], "O54": [4.64, 2.93, 11.18], "O55": [9.67, 4.27, 9.55], "O56": [1.39, 10.79, 2.02], "O57": [2.38, 8.27, 8.6], "O58": [10.98, 4.8, 5.89], "O59": [4.15, 12.01, 10.22], "O60": [1.85, 6.0, 5.55], "O61": [7.94, 5.62, 0.89], "O62": [4.96, 7.86, 6.05], "O63": [8.05, 9.94, 9.61], "Y64": [11.05, 0.86, 1.92], "Y65": [9.33, 8.35, 7.99], "Y66": [5.43, 9.78, 2.15], "Y67": [7.89, 11.09, 4.15], "Y68": [7.06, 8.02, 5.34], "Y69": [8.43, 11.46, 7.88], "Y70": [7.17, 2.21, 5.7], "Y71": [4.81, 10.09, 6.27], "Y72": [10.35, 3.12, 7.74], "Y73": [10.72, 9.18, 4.34], "Y74": [9.16, 3.83, 2.08], "Y75": [8.91, 5.23, 5.07], "Y76": [1.06, 9.4, 7.08], "Y77": [3.74, 7.2, 0.74], "Y78": [10.59, 0.72, 4.96], "Y79": [5.76, 4.59, 3.52], "Y80": [1.39, 6.55, 9.56], "Y81": [7.46, 5.17, 8.16], "Y82": [0.36, 3.2, 10.79], "Y83": [11.87, 9.44, 0.94], "Y84": [3.01, 3.59, 1.3], "Y85": [3.71, 4.47, 6.26], "Y86": [2.58, -0.02, 0.55], "Y87": [11.52, 11.89, 9.56], "Y88": [4.34, 7.2, 8.02], "Y89": [8.41, 10.78, 11.62], "Y90": [4.01, 4.3, 9.44], "Y91": [8.34, 7.35, 2.25], "Y92": [6.27, 4.76, 11.52], "Y93": [2.11, 1.37, 7.23], "Y95": [6.45, 8.54, 10.19], "Y96": [3.35, 10.1, 9.57], "Y97": [5.96, 1.32, 1.62], "Y99": [0.76, 3.18, 4.33], "Y100": [3.23, 7.4, 4.51], "Y101": [4.17, 1.61, 4.39], "Y102": [9.59, 6.35, 10.75], "Y103": [8.45, 2.43, 10.46], "Y104": [2.3, 10.9, 4.03], "Ge105": [0.44, 5.95, 6.65]}}]}